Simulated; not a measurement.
{"material": "amorphous SiO₂", "defect": "C in place of O", "method": "These results are calculated by density functional theory, in the hybrid HSE06 unless a key names another functional. The film is modelled by 6 periodic cells, with no surface, which were chosen from 12 for a low energy, a wide gap and few dangling bonds. First the learned potential PET-MAD-S 1.6 quenched them from the melt at about 80 K/ps, with springs to keep hot anions from pairing. r²SCAN then aged each by keeping whichever of over 100 local disturbances lowered it, and r²SCAN+rVV10 relaxed it to zero stress. Plain r²SCAN then relaxed its atoms once more. Each site is a random O atom of a cell. The film only relaxes about the defect, and isn't melted or annealed with it, so an impurity that was there during growth may be bonded otherwise. Our plane-wave PAW DFT code relaxed each charge at fixed volume and spin, first in r²SCAN (500 eV) from distorted starts and from the neighbouring charges' structures, and then in HSE06 (450 eV) from the best of those, at the k-point (¼, ¼, ¼), with Γ too for the band edges. Spin–orbit coupling and zero-point motion are left out. Charged cells have Kumagai and Oba's correction, and vertical levels that of Gake et al., both in our own code, with the film's dielectric constants from perturbation theory in r²SCAN, at Γ in one to three of its cells.", "known_error": "In our tests, mostly on vacancies, H and main-group guests in oxides and nitrides, a site's thermodynamic level in HSE06 moved by 0.05 eV in VASP at the same structures (root mean square), by 0.2 in a cell four times as large, and by 0.2 with 60% more starts, which moved a mean of six sites by 0.1. Most hardly moved, and a few by 1 eV or more. Those starts moved HSE06's vertical levels by 0.4 eV, and formation energies in both HSE06 and r²SCAN by 0.2, apart from two sites in Si₃N₄. Where we compared them, HSE06's gaps of such cells lay from about 1.5 eV under measured ones (SiO₂ and AlN) to about 1 over (Nb₂O₅), so whether a level near an edge is in a real film's gap isn't settled.", "check_against_measurements": "In HSE06, eleven vertical levels in amorphous oxides were 0.9 eV from measured absorption, photoemission and detrapping energies (root mean square), which misses our bar of 0.6, though an absorption also has the attraction that these leave out. The error in a change was 1.2 eV, against 2.1 for predicting none. HSE06's thermodynamic levels in two silicate glasses failed against redox potentials in melts: under 80% of pairs were in order, and changes were worse than predicting none. A melt compensates each charge and these cells don't, and the errors follow the defect's charge, by about 1 eV for each unit.", "warnings": ["Some of these results are doubtful; see the notes after them."], "definitions": "A level is the Fermi level at which two relaxed charges are equal in energy, whatever barrier lies between them. A vertical level keeps the atoms of its first charge, and has no attraction between electron and hole. Each method's edges are its own highest filled and lowest empty levels of the same cell with nothing added. They can be tail states, and they and the film's own traps can lie on the miscoordinated atoms that a fast quench leaves. U is the level at which a charge gains an electron less that at which it loses one. It is given only at sites where every carrier is on or beside the defect, so its mean needn't be the difference of the mean levels. A carrier counts as spread if under about half of it lies in a sphere of 15 atoms' volume. So small a cell can't hold a shallow, hydrogen-like state. A state with no unpaired electron is spin-restricted. Each method has its own state of each charge, which is the lowest that it found, except that one with a spread carrier has to be 0.7 eV lower to count, and one with a carrier trapped elsewhere 0.5 eV. Charges that weren't tried can be lower, as the film itself can trap further carriers. A bond is any contact within 0.45 Å of the covalent radii's sum that no third atom bridges at over 80°. Formation energies have the Fermi level at the method's own valence edge, and exchange atoms with graphite and O₂ molecules. They leave out what the glass itself gained, where undoing the defect shows a gain. An atom's spin or share is that in its Voronoi cell.", "charges_tried": ["+2", "+1", "0", "−1", "−2"], "site": "1 of 6", "place_angstrom": [6.47, 3.86, 8.61], "bonds_of_the_O_that_was_there_in_r2scan": "Si at 1.60, Si at 1.62 Å", "the_host_cells_atoms_by_number_of_bonds_in_r2scan": {"O": {"2": 72}, "Si": {"4": 36}}, "structure_before_relaxing_made_from_the_r2scan_host": {"lattice_angstrom": [[11.376, -0.183, 0.083], [-0.183, 11.779, 0.377], [0.083, 0.377, 11.96]], "positions_angstrom": {"O1": [1.97, 9.82, 11.91], "O2": [2.3, 9.64, 4.19], "O3": [10.48, 2.21, 10.49], "O4": [1.3, 4.61, 3.98], "O5": [5.87, 3.27, 6.01], "O6": [4.55, 8.43, 3.78], "O7": [4.61, 11.02, 4.01], "O8": [11.03, 9.3, 10.87], "O9": [1.16, 7.24, 3.78], "O10": [1.61, 10.75, 9.49], "O11": [3.93, 6.27, 11.7], "O12": [4.97, 10.13, 6.44], "O13": [10.45, 5.49, 7.13], "O14": [9.49, 6.19, 12.12], "O15": [6.29, 6.56, 4.25], "O16": [8.74, 8.62, 4.32], "O17": [3.85, 6.69, 9.14], "O18": [0.23, 9.35, 2.57], "O19": [5.28, 1.68, 1.22], "O20": [6.49, 10.69, 10.13], "O21": [9.2, 9.83, 6.56], "O22": [8.81, 4.47, 2.39], "O23": [4.32, 10.02, 8.95], "O24": [0.41, 2.1, 4.07], "O25": [6.4, 5.69, 6.76], "O26": [2.71, 11.08, 7.15], "O27": [5.01, 6.68, 1.91], "O28": [10.86, 10.85, 0.69], "O29": [0.01, 9.15, 5.22], "O30": [6.12, 5.9, 10.27], "O31": [1.33, 6.48, 8.06], "O32": [1.57, 1.25, 7.79], "O33": [4.58, 4.18, 1.63], "O34": [8.68, 10.7, 11.4], "O35": [2.53, 0.57, 12.23], "O36": [7.26, 2.81, 3.79], "O37": [0.4, 1.68, 1.44], "O38": [8.39, 0.94, 9.36], "O39": [8.34, 3.88, 6.79], "O40": [9.13, 7.06, 2.36], "O41": [0.98, 3.34, 6.29], "O42": [11.14, 4.56, 11.08], "O43": [3.51, 9.99, 1.9], "O44": [5.22, 8.38, 10.73], "O45": [10.27, 3.97, 5.01], "O46": [10.62, 11.44, 3.35], "O47": [2.98, 8.46, 7.41], "O48": [6.85, 8.41, 2.46], "O49": [8.49, 4.7, 10.19], "O50": [8.59, 6.02, 5.35], "O51": [1.84, 8.19, 9.87], "O52": [10.85, 8.11, 7.69], "O53": [10.34, 6.46, 9.56], "O54": [6.0, 0.86, 5.24], "O55": [10.48, 1.89, 7.87], "O56": [2.49, 5.82, 1.98], "O57": [6.36, 3.37, 11.1], "O58": [7.77, 2.43, 1.17], "O59": [2.82, 2.29, 1.79], "O60": [9.56, 1.97, 2.91], "O61": [0.11, 10.85, 7.28], "O62": [9.08, 9.69, 2.03], "O63": [10.58, 11.65, 9.97], "O64": [0.95, 3.55, 8.92], "O65": [7.04, 0.82, 11.59], "O66": [11.23, 5.51, 2.11], "O67": [4.67, 2.54, 3.69], "O68": [4.29, 10.86, 11.42], "O69": [7.08, 10.49, 5.05], "O70": [1.66, 2.88, 11.32], "O71": [7.17, 8.11, 6.27], "Si72": [8.43, 8.43, 2.76], "Si73": [10.99, 1.27, 2.9], "Si74": [2.52, 7.44, 8.6], "Si75": [9.83, 5.47, 10.72], "Si76": [10.29, 10.69, 11.25], "Si77": [1.83, 1.63, 0.7], "Si78": [5.08, 9.95, 10.34], "Si79": [6.75, 4.14, 7.05], "Si80": [5.96, 2.37, 4.67], "Si81": [9.43, 4.84, 6.08], "Si82": [3.73, 9.78, 3.46], "Si83": [5.6, 11.08, 5.29], "Si84": [8.33, 2.94, 2.59], "Si85": [7.11, 6.62, 5.65], "Si86": [11.09, 6.58, 8.14], "Si87": [2.96, 10.51, 0.49], "Si88": [1.41, 11.43, 8.04], "Si89": [4.35, 2.66, 2.11], "Si90": [10.75, 9.39, 6.72], "Si91": [0.4, 3.38, 10.44], "Si92": [3.75, 9.9, 7.46], "Si93": [4.8, 6.82, 10.46], "Si94": [0.4, 3.55, 4.8], "Si95": [1.25, 9.54, 10.5], "Si96": [0.92, 8.83, 3.95], "Si97": [9.98, 1.26, 9.28], "Si98": [6.57, 1.88, 0.26], "Si99": [9.66, 5.68, 1.75], "Si100": [1.19, 5.85, 2.94], "Si101": [0.66, 2.57, 7.66], "Si102": [8.03, 9.31, 5.59], "Si103": [5.67, 7.51, 3.1], "Si104": [7.53, 11.69, 10.82], "Si105": [10.56, 10.31, 2.19], "Si106": [3.94, 5.63, 1.33], "Si107": [6.88, 4.48, 10.05], "C108": [6.47, 3.86, 8.61]}}, "gap_in_hse06_ev": 7.56, "gap_in_r2scan_ev": 6.42, "levels": [{"charges": "+2/+1", "above_valence_edge_in_hse06_ev": 1.42, "below_conduction_edge_in_hse06_ev": 6.14, "above_valence_edge_in_r2scan_ev": 0.51}, {"charges": "+1/0", "above_valence_edge_in_hse06_ev": 2.64, "below_conduction_edge_in_hse06_ev": 4.92, "above_valence_edge_in_r2scan_ev": 1.56}, {"charges": "0/−1", "above_valence_edge_in_hse06_ev": 5.29, "below_conduction_edge_in_hse06_ev": 2.27, "above_valence_edge_in_r2scan_ev": 4.4}, {"charges": "−1/−2", "above_valence_edge_in_hse06_ev": 7.48, "below_conduction_edge_in_hse06_ev": 0.08, "above_valence_edge_in_r2scan_ev": 6.57}], "vertical_levels": [{"from_charge": "+2", "to_charge": "+1", "above_valence_edge_in_hse06_ev": 2.94, "below_conduction_edge_in_hse06_ev": 4.62}, {"from_charge": "+1", "to_charge": "+2", "above_valence_edge_in_hse06_ev": -0.05, "below_conduction_edge_in_hse06_ev": 7.61, "notes_on_hse06": ["Here it lies within the valence band."]}, {"from_charge": "+1", "to_charge": "0", "above_valence_edge_in_hse06_ev": 5.54, "below_conduction_edge_in_hse06_ev": 2.03}, {"from_charge": "0", "to_charge": "+1", "above_valence_edge_in_hse06_ev": 0.13, "below_conduction_edge_in_hse06_ev": 7.43}, {"from_charge": "0", "to_charge": "−1", "above_valence_edge_in_hse06_ev": 6.6, "below_conduction_edge_in_hse06_ev": 0.96}, {"from_charge": "−1", "to_charge": "0", "above_valence_edge_in_hse06_ev": 3.97, "below_conduction_edge_in_hse06_ev": 3.59}, {"from_charge": "−1", "to_charge": "−2", "above_valence_edge_in_hse06_ev": 8.56, "below_conduction_edge_in_hse06_ev": -0.99, "notes_on_hse06": ["Here it lies within the conduction band."]}, {"from_charge": "−2", "to_charge": "−1", "above_valence_edge_in_hse06_ev": 6.38, "below_conduction_edge_in_hse06_ev": 1.18}], "u_by_charge_in_hse06_ev": {"+1": 1.22, "0": 2.66, "−1": 2.19}, "states_in_hse06": [{"charge": "+2", "unpaired_electrons": 0, "carriers": "on or beside the defect", "lowest_of_the_charges_tried_at_fermi_levels": "below 1.42 eV", "formation_energy_in_r2scan_ev": 6.05, "correction_included_in_hse06_ev": 1.69, "bonds_of_the_added_C": "O at 1.26, Si at 1.91, Si at 1.97 Å", "new_bonds_between_anions": ["O39–C108 at 1.26 Å"], "unpaired_electrons_tried_in_either_method": [0, 2], "starts": {"HSE06": 1, "r²SCAN": 13}, "largest_force_ev_per_angstrom": 0.011, "relaxed_positions_of_atoms_that_moved_over_0.15_angstrom": {"O2": [2.28, 9.71, 4.34], "O3": [10.35, 2.36, 10.48], "O4": [0.98, 4.65, 4.04], "O5": [5.91, 3.3, 5.7], "O9": [1.35, 7.23, 3.93], "O13": [10.21, 6.09, 6.91], "O14": [9.7, 6.47, 12.14], "O15": [6.16, 6.68, 4.23], "O16": [8.58, 8.31, 4.47], "O17": [3.73, 6.57, 9.1], "O18": [0.26, 9.23, 2.7], "O19": [5.21, 1.71, 0.88], "O20": [6.55, 10.54, 10.15], "O22": [9.13, 4.3, 2.2], "O24": [0.03, 2.16, 4.08], "O25": [5.59, 5.86, 6.65], "O28": [10.87, 10.72, 0.83], "O30": [6.01, 5.76, 10.09], "O31": [1.24, 6.6, 7.92], "O35": [2.59, 0.61, 12.08], "O36": [7.37, 2.82, 3.6], "O37": [0.48, 1.54, 1.5], "O39": [8.67, 4.22, 7.85], "O40": [8.89, 6.84, 2.49], "O43": [3.34, 10.13, 1.97], "O44": [5.19, 8.26, 10.61], "O45": [9.99, 3.94, 5.33], "O49": [8.52, 4.87, 10.54], "O50": [7.78, 5.39, 5.84], "O52": [10.89, 8.42, 7.92], "O54": [6.19, 0.87, 5.13], "O56": [2.52, 5.67, 2.1], "O57": [6.44, 3.17, 10.67], "O58": [7.62, 2.63, 0.94], "O60": [9.43, 1.7, 2.52], "O61": [0.09, 11.06, 7.14], "O62": [9.12, 9.54, 2.23], "O63": [10.67, 11.73, 10.2], "O66": [11.3, 5.8, 2.16], "O67": [4.78, 2.37, 3.45], "O68": [4.41, 10.73, 11.55], "O71": [7.11, 8.08, 6.46], "Si72": [8.36, 8.3, 2.86], "Si75": [9.94, 5.63, 10.8], "Si79": [6.41, 4.48, 6.58], "Si80": [6.07, 2.29, 4.39], "Si81": [9.32, 4.93, 6.35], "Si84": [8.39, 2.88, 2.32], "Si85": [6.6, 6.77, 5.73], "Si86": [11.06, 6.84, 8.12], "Si89": [4.37, 2.65, 1.91], "Si94": [0.16, 3.55, 4.87], "Si96": [0.97, 8.79, 4.09], "Si98": [6.56, 1.84, 0.03], "Si103": [5.56, 7.6, 3.01], "Si105": [10.59, 10.18, 2.33], "Si107": [7.04, 4.52, 10.07], "C108": [7.44, 4.22, 8.17]}}, {"charge": "+1", "unpaired_electrons": 1, "carriers": "on or beside the defect", "lowest_of_the_charges_tried_at_fermi_levels": "above 1.42 eV and below 2.64 eV", "formation_energy_in_r2scan_ev": 6.56, "correction_included_in_hse06_ev": 0.42, "bonds_of_the_added_C": "O at 1.38, Si at 1.82, Si at 1.87 Å", "new_bonds_between_anions": ["O39–C108 at 1.38 Å"], "atoms_with_most_spin": [{"atom": "C108", "spin": 0.73}, {"atom": "O39", "spin": 0.14, "from_the_added_atom_angstrom": 1.4, "bonds": "C at 1.38, Si at 1.66 Å"}], "unpaired_electrons_tried_in_either_method": [1, 3], "starts": {"HSE06": 1, "r²SCAN": 13}, "largest_force_ev_per_angstrom": 0.007, "relaxed_positions_of_atoms_that_moved_over_0.15_angstrom": {"O2": [2.3, 9.7, 4.33], "O3": [10.33, 2.34, 10.44], "O4": [1.0, 4.64, 4.05], "O5": [5.88, 3.35, 5.67], "O9": [1.34, 7.24, 3.92], "O13": [10.22, 6.05, 6.92], "O14": [9.72, 6.44, 12.13], "O16": [8.62, 8.36, 4.44], "O17": [3.72, 6.56, 9.12], "O18": [0.27, 9.26, 2.7], "O19": [5.23, 1.73, 0.88], "O20": [6.55, 10.53, 10.17], "O22": [9.12, 4.32, 2.22], "O24": [0.04, 2.17, 4.09], "O25": [5.55, 5.84, 6.6], "O28": [10.88, 10.74, 0.83], "O30": [6.01, 5.77, 10.12], "O31": [1.25, 6.58, 7.92], "O36": [7.35, 2.81, 3.58], "O37": [0.49, 1.55, 1.53], "O38": [8.43, 0.77, 9.32], "O39": [8.69, 4.03, 7.76], "O40": [8.9, 6.87, 2.47], "O43": [3.37, 10.08, 1.97], "O44": [5.16, 8.27, 10.62], "O45": [10.01, 3.96, 5.34], "O49": [8.52, 4.86, 10.52], "O50": [7.78, 5.38, 5.86], "O52": [10.92, 8.39, 7.91], "O54": [6.17, 0.88, 5.13], "O56": [2.52, 5.69, 2.11], "O57": [6.43, 3.21, 10.68], "O58": [7.65, 2.62, 0.93], "O59": [2.84, 2.37, 1.63], "O60": [9.44, 1.71, 2.53], "O61": [0.08, 11.04, 7.16], "O62": [9.13, 9.55, 2.2], "O63": [10.67, 11.72, 10.19], "O66": [11.3, 5.79, 2.16], "O67": [4.77, 2.36, 3.45], "O68": [4.4, 10.74, 11.55], "O71": [7.11, 8.04, 6.42], "Si72": [8.37, 8.32, 2.84], "Si75": [9.93, 5.6, 10.79], "Si79": [6.4, 4.45, 6.66], "Si80": [6.05, 2.31, 4.41], "Si81": [9.29, 4.85, 6.45], "Si84": [8.38, 2.89, 2.32], "Si85": [6.63, 6.69, 5.72], "Si86": [11.05, 6.8, 8.11], "Si89": [4.39, 2.66, 1.9], "Si94": [0.15, 3.57, 4.88], "Si98": [6.57, 1.88, 0.0], "Si105": [10.59, 10.2, 2.32], "Si107": [7.05, 4.53, 9.96], "C108": [7.37, 4.16, 8.16]}}, {"charge": "0", "unpaired_electrons": 2, "carriers": "on or beside the defect", "lowest_of_the_charges_tried_at_fermi_levels": "above 2.64 eV and below 5.29 eV", "formation_energy_in_r2scan_ev": 8.11, "bonds_of_the_added_C": "Si at 1.79, Si at 1.81 Å", "atoms_with_most_spin": [{"atom": "C108", "spin": 1.72}], "unpaired_electrons_tried_in_either_method": [0, 2], "starts": {"HSE06": 1, "r²SCAN": 16}, "largest_force_ev_per_angstrom": 0.034, "relaxed_positions_of_atoms_that_moved_over_0.15_angstrom": {"O3": [10.37, 2.29, 10.43], "O5": [5.78, 3.31, 5.87], "O14": [9.64, 6.32, 12.17], "O22": [8.83, 4.37, 2.25], "O30": [6.11, 6.01, 10.4], "O39": [8.29, 3.84, 6.64], "O40": [9.12, 6.96, 2.49], "O49": [8.51, 4.85, 10.34], "O57": [6.41, 3.53, 11.34], "O58": [7.85, 2.17, 1.22], "O65": [6.95, 0.87, 11.45], "Si79": [6.7, 4.11, 6.91], "Si107": [6.9, 4.6, 10.24]}}, {"charge": "−1", "unpaired_electrons": 1, "carriers": "on or beside the defect", "lowest_of_the_charges_tried_at_fermi_levels": "above 5.29 eV and below 7.48 eV", "formation_energy_in_r2scan_ev": 12.51, "correction_included_in_hse06_ev": 0.45, "bonds_of_the_added_C": "Si at 1.75, Si at 1.76 Å", "atoms_with_most_spin": [{"atom": "C108", "spin": 0.81}], "unpaired_electrons_tried_in_either_method": [1], "starts": {"HSE06": 1, "r²SCAN": 13}, "largest_force_ev_per_angstrom": 0.033, "relaxed_positions_of_atoms_that_moved_over_0.15_angstrom": {"O3": [10.37, 2.29, 10.42], "O5": [5.83, 3.36, 5.86], "O14": [9.6, 6.31, 12.12], "O22": [8.82, 4.33, 2.18], "O38": [8.4, 0.89, 9.22], "O40": [9.07, 6.92, 2.46], "O49": [8.53, 4.86, 10.19], "O57": [6.63, 3.68, 11.48], "O58": [7.9, 2.0, 1.27], "O60": [9.62, 1.99, 3.09], "O62": [9.16, 9.56, 1.98], "O65": [6.94, 0.93, 11.38], "C108": [6.24, 3.63, 8.73]}}, {"charge": "−2", "unpaired_electrons": 0, "lowest_of_the_charges_tried_at_fermi_levels": "above 7.48 eV", "formation_energy_in_r2scan_ev": 19.08, "correction_included_in_hse06_ev": 1.77, "bonds_of_the_added_C": "Si at 1.69, Si at 1.69 Å", "unpaired_electrons_tried_in_either_method": [0], "starts": {"HSE06": 1, "r²SCAN": 6}, "largest_force_ev_per_angstrom": 0.02, "relaxed_positions_of_atoms_that_moved_over_0.15_angstrom": {"O3": [10.35, 2.3, 10.41], "O5": [5.83, 3.39, 5.85], "O14": [9.62, 6.32, 12.12], "O22": [8.82, 4.33, 2.17], "O38": [8.41, 0.83, 9.17], "O40": [9.1, 6.92, 2.46], "O49": [8.51, 4.87, 10.19], "O57": [6.63, 3.73, 11.52], "O58": [7.91, 1.99, 1.26], "O60": [9.62, 2.0, 3.08], "O62": [9.16, 9.55, 1.98], "O65": [6.95, 0.95, 11.37], "O70": [1.52, 2.8, 11.32], "Si79": [6.63, 4.03, 7.21], "C108": [6.22, 3.5, 8.76]}}], "notes_on_the_results": {"warnings": ["HSE06 often shares a hole between two O in silica, as at five of our six sites of Al there, where spin resonance finds it on one."]}}